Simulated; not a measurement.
{"formula": "Y2O2Te", "space_group": "I4/mmm", "property": "large polarons", "method": {"name": "r²SCAN, by Fröhlich's model and Feynman's solution of it, from the band masses, the Born charges and the vibrations at Γ", "program": "dft", "known_error": "In our tests on six simple semiconductors and halides, the electrons' coupling lay within 20% of the value that follows from measurements in five (listed by Devreese, arXiv:cond-mat/0004497) and was half of it in CuCl (whose measured phonon we took from memory), and holes, edges of d or f bands and compounds of Pb, Bi or Po weren't tested."}, "notes": ["Spin–orbit coupling is left out. Where an edge is made of the levels of Te, other than s levels, it can change that carrier's mass severalfold, and the other values change with the mass.", "Masses are in electron masses, at the polar phonons' energy from each band edge, and α is the Fröhlich coupling. The model leaves out short-range forces, which can trap a carrier whatever its α.", "Here k is in the reciprocal vectors of the cell that is given.", "The remaining notes are on the crystal's structure and ground state.", "The gap in r²SCAN is typically 20 to 30% too narrow, by our tests."], "caution": "Some of these results are doubtful; see the notes after them.", "structure": {"cell": {"a": 3.924, "c": 12.464}, "sites": [["Y", "4e", 0, 0, 0.3367], ["O", "4d", 0, 0.5, 0.25], ["Te", "2a", 0, 0, 0]], "relaxed_in": "r²SCAN", "starting_structure": "a calculated one from the Materials Project"}, "values": {"electron_frohlich_coupling": 3.69, "electron_polaron_binding_meV": 139, "electron_polaron_mass_m_e": 4.8, "hole_frohlich_coupling": 2.08, "hole_polaron_binding_meV": 75, "hole_polaron_mass_m_e": 0.9, "mean_longitudinal_polar_phonon_meV": 35}, "ground_state": {"method": "r²SCAN", "program": "dft", "energy_above_hull_meV_per_atom": 0, "magnetic_order": "none"}, "notes_on_the_results": {"notes": ["ε∞ is 6.30 and ε₀ is 23.2, and 1/ε∞ − 1/ε₀, as a mean over directions, is 0.115. The longitudinal polar modes that screen most lie between 12 and 68 meV. One mean stands for them only roughly.", "Electrons, at the zone-boundary point k = (0.5, 0.5, 0): the conductivity mass is 1.5, and α uses ⟨√m⟩² = 2.3. Summed over the polar modes, α is 3.69, and with a mean phonon of 36 meV the length √(ħ/2mω) is 6.8 Å. The polaron is bound by 139 meV, and its mass is 4.8. With the band's anisotropy, the coupling is taken to add to the polaron's mass as α = 4.62 would in a round band. By direction and band, the masses run from about 1.0 to 30 or more, so one mass stands for them only roughly.", "Holes, at a point near k = (0.43, 0, 0): the conductivity mass is 0.44, and α uses ⟨√m⟩² = 0.73. Summed over the polar modes, α is 2.08, and with a mean phonon of 35 meV the length √(ħ/2mω) is 12.2 Å. The polaron is bound by 75.5 meV, and its mass is 0.90. With the band's anisotropy, the coupling is taken to add to the polaron's mass as α = 3.28 would in a round band. By direction and band, the masses run from about 0.17 to 4.1 or more, so one mass stands for them only roughly.", "With so narrow a calculated gap, ε∞ and a light band's mass can be far off, and the polarons' values with them."]}, "run_times": {"this_property": ["r²SCAN DFPT Γ-point phonons, permittivity and Born charges with their ground state (5 atoms, 147 k-points, further k-points of its own for the field's response): 34 s on 4 vCPUs (AMD EPYC).", "r²SCAN single point with band energies, 2 runs (5 atoms, 100 k-points): 5 s (bands at 42 k-points) and 6 s (bands at 98 k-points) on 4 vCPUs (AMD EPYC).", "Together these used 3.0 vCPU-minutes."]}}